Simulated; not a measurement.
{"formula": "WNi4Pt5", "space_group": "P4/mmm", "property": "magnetic moments under pressure", "method": {"name": "r²SCAN, from cells of slightly less and more volume with the shape and atoms relaxed, at 0 K", "program": "dft", "known_error": "In our tests of r²SCAN on three strongly magnetic metals, the net moment's fall with pressure was within 12% of the measured one in two of them, but three times too small in YFe₂, and in 29 crystals whose d ln m/d ln V was 1 or more, another meta-GGA found no magnetic order in half, and typically differed by a factor of two in the rest."}, "notes": ["The values leave out spin–orbit coupling.", "The remaining notes are on the crystal's structure and ground state.", "r²SCAN can give a metal moments that are too large, or that the real one lacks, and can choose the wrong order."], "caution": "The crystal's structure or ground state is in some doubt; see the notes after the results.", "structure": {"cell": {"a": 2.727, "c": 18.241}, "sites": [["W", "1a", 0, 0, 0], ["Ni", "2g", 0, 0, 0.2101], ["Ni", "2g", 0, 0, 0.4026], ["Pt", "1d", 0.5, 0.5, 0.5], ["Pt", "2h", 0.5, 0.5, 0.1076], ["Pt", "2h", 0.5, 0.5, 0.306]], "relaxed_in": "r²SCAN", "starting_structure": "a calculated one from the Alexandria database"}, "values": {"log_moment_slope_with_log_volume": 1.18, "hydrostatic_bulk_modulus_GPa": 241}, "ground_state": {"method": "r²SCAN", "program": "dft", "energy_above_hull_meV_per_atom": 48, "magnetic_order": "antiferromagnetic", "kind_of_order_is_decided_in_this_method": false}, "notes_on_the_results": {"notes": ["With 2% less and more volume (steps of 0.02 in ln V), and the shape and atoms relaxed, in the same magnetic order, the pressure changes by +5.09 and −4.57 GPa, which is a bulk modulus of 241 GPa. Each 1% of volume changes a by 0.29% and c by 0.42%.", "The integral of the spin density's size, which is 0.56 μB per atom, changes by −2.43% when squeezed and by +2.29% when stretched, so d ln m/d ln V is 1.18.", "The remaining notes are on the crystal's structure and ground state.", "The magnetic order is undecided, since the lowest states are too close to rank with confidence."]}, "run_times": {"this_property": ["r²SCAN relaxation in a fixed cell, 7 runs (20 atoms, 324 k-points, spin-polarised): from 43 s (2 steps) to 3.3 min (3 steps) on 16 vCPUs, summing to 12 min."]}}